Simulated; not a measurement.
{"formula": "BaAgGe2", "space_group": "Cmcm", "property": "relaxed structure and formation energy", "method": {"name": "r²SCAN", "program": "dft", "known_error": "On alloys and other crystals with few anions or none in our tests, it missed measured formation enthalpies by 0.05 eV per atom and volumes by 1.5% on average. Its competing phases and elements may have used any of our builds. Put on one zero, their energies agreed within 0.13 meV per atom in nine of ten, but about one magnetic run in fifty ended in another state."}, "notes": ["A learned potential took the relaxation's first steps, and DFT finished it. No distortion of lower symmetry was looked for, except any that an order of spins or orbitals brings, so the crystal may be unstable against one.", "The hull is built from a list of measured and predicted phases of these elements, in the same method. Most of those were relaxed by a learned potential and then loosely by DFT, which in a few left the potential's cell as it was.", "In our tests the cohesive energies of 22 transition metals missed by 0.4 eV per atom on average, and a compound carries its elements' errors in proportion.", "The states at the Fermi level are averaged over about 0.1 eV.", "A label such as Ge1 counts that element's sites, in the structure's order.", "The formation energy is relative to bcc Ba, fcc Ag and diamond Ge.", "Our list of phases has no other structure of this formula, so none was compared."], "values": {"formation_energy_eV_per_atom": -0.397, "energy_above_hull_meV_per_atom": 77, "cohesive_energy_eV_per_atom": 3.56, "band_gap_eV": 0.0, "states_at_fermi_level_per_eV_per_atom": 0.37, "unenhanced_sommerfeld_coefficient_mJ_per_K2_per_mol_of_atoms": 0.87, "density_g_per_cm3": 6.47, "volume_Å3_per_atom": 25.05, "magnetic_order": "none", "dimensions_of_bonding": 3, "is_polar": false, "nearest_neighbours_Å": {"Ge–Ge": 2.58, "Ag–Ge": 2.64, "Ba–Ge": 3.47}, "neighbours": {"Ba": "10 Ge at 3.47 to 3.70 Å and 4 Ag at 3.51 Å", "Ag": "5 Ge (2 at 2.64, 1 at 2.66 and 2 at 2.76 Å) and 4 Ba at 3.51 Å", "Ge1": "2 Ge at 2.58 Å, 1 Ag at 2.66 Å and 6 Ba (4 at 3.51 and 2 at 3.61 Å)", "Ge2": "4 Ag (2 at 2.64 and 2 at 2.76 Å), 4 Ge at 3.25 Å and 4 Ba (2 at 3.47 and 2 at 3.70 Å)"}, "lowest_mixture_of_other_formulas": [{"formula": "BaGe2", "space_group": "Pnma", "share_of_atoms": 0.75, "formation_energy_eV_per_atom": -0.631, "structure_is_from": "the Materials Project"}, {"formula": "Ag", "share_of_atoms": 0.25}], "energy_above_that_mixture_meV_per_atom": 77}, "structure": {"cell": {"a": 4.813, "b": 19.049, "c": 4.372}, "sites": [["Ba", "4c", 0, 0.1055, 0.25], ["Ag", "4c", 0, 0.3244, 0.25], ["Ge", "4c", 0, 0.4642, 0.25], ["Ge", "4c", 0, 0.7532, 0.25]], "relaxed_in": "r²SCAN", "before_relaxation": {"source": "a calculated one from the Open Quantum Materials Database", "space_group": "Cmcm", "cell": {"a": 4.846, "b": 19.165, "c": 4.439}, "sites": [["Ba", "4c", 0, 0.1055, 0.25], ["Ag", "4c", 0, 0.3247, 0.25], ["Ge", "4c", 0, 0.4644, 0.25], ["Ge", "4c", 0, 0.753, 0.25]]}}, "notes_on_the_results": {"notes": ["No moments survive from a start with parallel spins."]}, "run_times": {"relaxation_and_ground_state": ["The learned potential PET-MAD, first guess at the structure, which DFT may not use (8 atoms): 11 s on 4 vCPUs (Intel Xeon).", "r²SCAN single point, 4 runs (8 atoms): from 8 s (168 k-points, light settings) to 13 s (48 k-points, spin-polarised) on 4 vCPUs, summing to 45 s.", "r²SCAN relaxation, 2 runs (8 atoms): 10 s (196 k-points, 6 steps) and 18 s (448 k-points, 5 steps) on 16 vCPUs.", "r²SCAN single point with band energies (8 atoms, 280 k-points, bands at 194 k-points): 10 s on 16 vCPUs (Intel Xeon).", "Together these used 14 vCPU-minutes."]}}